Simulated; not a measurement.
{"formula": "Sr3Cu2Sc2O5S2", "space_group": "I4/mmm", "property": "lattice thermal conductivity", "of": {"temperature_K": 300}, "method": {"name": "harmonic phonons by finite displacements in r²SCAN", "program": "Our DFT code for the forces and phonopy 4.13 for the interpolation, with our own scripts for the force constants and sums", "known_error": "In our tests of r²SCAN, 11 of 136 crystals with a measured structure had an imaginary mode, and in 7 crystals whose lowest mode was at 20i to 73i cm⁻¹, VASP's lay within 9 cm⁻¹ of it."}, "notes": ["Wavevectors q are in the reciprocal axes of the conventional cell.", "The remaining notes are on the crystal's structure and ground state.", "r²SCAN puts Cu's and Ag's filled d levels too high, so such a compound's gap is typically 0.8 to 1.5 eV too narrow, and can close."], "caution": "Some of these results are doubtful; see the notes after them.", "structure": {"cell": {"a": 4.068, "c": 25.936}, "sites": [["Sr", "2a", 0, 0, 0], ["Sr", "4e", 0, 0, 0.1445], ["Cu", "4d", 0, 0.5, 0.25], ["Sc", "4e", 0, 0, 0.4237], ["O", "2b", 0, 0, 0.5], ["O", "8g", 0, 0.5, 0.0864], ["S", "4e", 0, 0, 0.3009]], "relaxed_in": "r²SCAN", "starting_structure": "a measured one from the Crystallography Open Database"}, "values": {"conductivity_W_per_m_K": null}, "ground_state": {"method": "r²SCAN", "program": "our DFT code", "energy_above_hull_meV_per_atom": 46, "magnetic_order": "none"}, "notes_on_the_results": {"notes": ["No conductivity was calculated, since the Boltzmann equation needs every phonon to be real.", "There are imaginary modes at 1 of the 4 wavevectors that were calculated. The lowest calculated mode is 60i cm⁻¹ at q = (1/2, 1/2, 0). It has 89% of its kinetic energy on O. O moves furthest. So the crystal would distort at 0 K, unless zero-point motion prevents it. Heat can make such a structure stable, which harmonic phonons can't show."]}, "run_times": {"this_property": ["Our DFT code, r²SCAN single point (14 atoms, 200 k-points): 21 s on 4 vCPUs (AMD EPYC).", "Our DFT code, r²SCAN single point, 42 runs: from 18 s (14 atoms, 200 k-points) to 71 s (28 atoms, 100 k-points) on 16 vCPUs (AMD EPYC), summing to 30 min.", "Our DFT code, r²SCAN DFPT permittivity and Born charges with their ground state (14 atoms, 100 k-points, further k-points of its own for the field's response): 31 s on 16 vCPUs (Intel Xeon).", "phonopy, phonon spectrum and thermal properties from given force constants (14 atoms): 3 s on 4 vCPUs (AMD EPYC).", "phonopy, phonon density of states from given force constants (14 atoms): 2 s on 4 vCPUs (AMD EPYC).", "Together these used 8.1 vCPU-hours."]}}